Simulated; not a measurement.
{"conductor": "Ru (hcp)", "grain_boundary": "asymmetric 22° boundary (10 -9 -1 7)/(5 -11 6 7)", "series": ["Asymmetric high-angle grain boundaries in Ru (hcp)"], "method_of_the_energies": "Plane-wave PAW DFT in our DFT code, at 0 K, without vibrations or spin–orbit coupling. The periodic cell has 270 atoms, and two boundaries about 16 Å apart, which an inversion makes alike. r²SCAN relaxed its atoms (to 0.015 eV/Å, on a coarser mesh, and without the program's test for saddles) and its third vector. The energies are single points on a mesh of 18 k-points in the whole zone, in a single layer along the normal, with a Gaussian smearing of 0.15 eV extrapolated to none, and with the search for lower electronic states on. Those in PBEsol and RPBE are on r²SCAN's structures, scaled evenly to each method's own bulk volume. The plane waves fade out smoothly around 450 eV in r²SCAN, 450 eV in PBEsol and 450 eV in RPBE. The boundary's energy is the excess over the perfect crystal, on the same k-points in the plane, so that much of their error cancels.", "method_of_the_resistance": "Landauer transmission at zero bias between two semi-infinite perfect crystals, from plane-wave PAW DFT in our DFT code, in r²SCAN, PBEsol and LAK (the meta-GGA of Lebeda, Aschebrock and Kümmel), all on one structure. The junction's potential comes from a slab of 399 atoms, with about 15 Å or more of each crystal, k-points that span 38 Å or more, a Gaussian smearing of 0.1 eV and no search for lower electronic states. Each crystal's potential comes from a bulk run of its own. The plane waves fade out smoothly around 450 eV in r²SCAN, 360 eV in PBEsol and 570 eV in LAK. The conductance per area, G, is averaged over the electrons' energies at 300 K, with the atoms at rest, and is summed over 50 inequivalent k-points in r²SCAN, on a fixed mesh of 12×8. With G₁ and G₂ the perfect crystals' ballistic conductances, the specific resistance is 1/G − (1/G₁ + 1/G₂)/2, a formula that takes the arriving electrons' directions to be randomised. 1 fΩ m² is 10⁻¹⁵ Ω m². The junction is one boundary of the periodic cell, cut midway to the next on each side, and not relaxed again. The program's second, refined self-consistent run was left out.", "structure_found_by": "Learned potentials only proposed the structures. 2 independent searches, and one more from their best, made 2,069 trials on the learned NEP89 and PET-MAD-XS, many with annealing, that varied the grains' slide and the boundary's number of atoms. The learned PET-MAD ranked the best. r²SCAN relaxed 5 candidates, and this is the lowest that ended soundly, as the relaxation's mesh ranked them. No larger repeat was tried, and the search kept the boundary to a layer about 10 Å thick.", "tests": "These tests began from our usual meshes, which have a single layer of k-points along the normal. We tested one randomly drawn high-angle boundary in each of nine conductors, in r²SCAN. Grains about 1.7 times as thick changed the energy by at most 3%. Outside MoSi2, they changed the resistance by 4% in Cu and by under 2% in the rest. In six, 18 Å of each crystal in place of 11, and a finer sum over k-points, each changed the resistance by under 1%. MoSi2's changed by 7% with a longer slab and by 2% with a finer sum. Searches twice as long, from other seeds, changed the energy by at most 1.9% for eight boundaries in elemental metals and eight in compounds, but two of their resistances by 5 and 9%. For one boundary each in CoAl, RhAl, IrAl, NiSi and NiSi2, 22 Å of each crystal in place of 15 changed the resistance by at most 0.4%, though a crystal's potential had strayed by up to 0.5 eV. On 15 ordered grain boundaries in 11 conductors, 25 Å of each crystal in the slab changed the resistance by at most 0.5%. As a second code, SIESTA with TBtrans repeated 21 of our smaller general boundaries and faults in PBEsol, on the same structures and by the same formula. Of those, 9 had guests, and all were drawn at random. Our DFT code's whole resistance differed from SIESTA's by a median 0.9%, and by at most 19%.", "lab_check": "This method missed its lab check. As a share of what measured polycrystals show for each boundary crossed, which is itself uncertain by up to twofold, the median resistance of three to five clean general boundaries was about 110% in Al, 30% in Cu and 30% in Ni. Against less certain measurements it was about 110% in Ag, 50% in Au and 90% in Mo. In Zn the search gave too few boundaries to compare. Earlier studies by this method missed too, as real boundaries in bulk metals resisted more than the calculated ones. These energies haven't been compared with measurements.", "geometry": {"chosen": "At random, from the boundaries with unlike planes on the two sides that fit a small periodic cell, are turned by over 15° and lie over 10° from a symmetric one. It stands for a general boundary, but isn't a draw from a real film's.", "lower grain": {"plane": "(10 -9 -1 7)", "along_x": "[-1 -4 5 -3]"}, "upper grain": {"plane": "(5 -11 6 7)", "along_x": "[-4 -1 5 -3]"}, "disorientation_deg": 22, "that_smallest_equivalent_rotation's_axis_from_the_boundary's_normal_deg": 68, "largest_strain_of_either_grain_in_the_plane_percent": 0.0, "r²SCAN_lattice_constants_A": [2.704, 2.704, 4.262]}, "energy_J_m2": {"r²SCAN": 2.03, "PBEsol": 2.15, "RPBE": 1.85}, "resistance": {"r²SCAN": {"specific_resistance_fOhm_m2": 0.662, "conductance_per_fOhm_m2": 0.7742, "perfect_crystal's_ballistic_conductance_per_fOhm_m2": {"lower grain": 1.57, "upper grain": 1.61}, "percent_of_channels_reflected": {"lower grain": 50.7, "upper grain": 51.9}, "percent_that_must_reflect_for_want_of_a_channel_at_the_same_wavevector_of_this_cell": {"lower grain": 2.0, "upper grain": 4.0}, "change_in_the_resistance_on_every_other_k_point_percent": -0.4}, "PBEsol": {"specific_resistance_fOhm_m2": 0.667, "conductance_per_fOhm_m2": 0.7691, "perfect_crystal's_ballistic_conductance_per_fOhm_m2": {"lower grain": 1.56, "upper grain": 1.6}, "percent_of_channels_reflected": {"lower grain": 50.8, "upper grain": 51.9}, "percent_that_must_reflect_for_want_of_a_channel_at_the_same_wavevector_of_this_cell": {"lower grain": 2.0, "upper grain": 5.0}, "change_in_the_resistance_on_every_other_k_point_percent": -0.3}, "LAK": {"specific_resistance_fOhm_m2": 0.664, "conductance_per_fOhm_m2": 0.774, "perfect_crystal's_ballistic_conductance_per_fOhm_m2": {"lower grain": 1.57, "upper grain": 1.61}, "percent_of_channels_reflected": {"lower grain": 50.8, "upper grain": 52.0}, "percent_that_must_reflect_for_want_of_a_channel_at_the_same_wavevector_of_this_cell": {"lower grain": 2.0, "upper grain": 4.0}, "change_in_the_resistance_on_every_other_k_point_percent": -0.2}}, "its_range_across_methods_as_percent_of_their_mean": 0.8, "resistivity_that_one_such_boundary_across_a_line_every_10_nm_would_add_uOhm_cm": {"r²SCAN": 6.62, "PBEsol": 6.67, "LAK": 6.64}, "resistance_over_that_of_a_wall_that_scatters_every_electron_at_random": {"r²SCAN": 1.1, "PBEsol": 1.1, "LAK": 1.1}, "copper_by_the_same_methods": {"of": "the mean of six asymmetric high-angle grain boundaries", "specific_resistance_fOhm_m2": {"r²SCAN": 0.185, "PBEsol": 0.184, "LAK": 0.19}, "this_one's_over_that": {"r²SCAN": 3.6, "PBEsol": 3.6, "LAK": 3.5}}, "another_form_of_this_boundary": {"about": "In r²SCAN, the highest form on which one of the searches ended, as the relaxation's mesh ranked them.", "energy_J_m2": 2.03, "specific_resistance_fOhm_m2": 0.644}, "the_boundary": {"about": "In r²SCAN, against the perfect crystal with as many atoms. An atom is disturbed if its dozen or so nearest neighbours lie, as a root mean square, over 0.26 Å from their places on either side.", "repeat's_area_A2": 118.5, "excess_volume_A3_per_A2": 0.27, "disturbed_atoms_per_nm2": 32.1, "thickness_of_their_layer_A": 5.0, "change_in_pairs_within_3.24_A_per_nm2": {"Ru–Ru": -13.5}, "shortest_distances_A": {"Ru–Ru": {"here": 2.38, "in_the_bulk": 2.64}}, "roomiest_hole's_distance_to_its_atoms_A": {"here": 2.12, "in_the_bulk": 1.89}}, "structure": {"repeat_in_the_plane_A": [[8.3278, 0.0, 0.0], [3.4715, 14.2352, 0.0]], "lower_crystal": {"fills_the_heights_below_A": 0.0, "vectors_A": [[-8.3278, 0.0, 0.0], [-3.4715, -14.2352, 0.0], [-2.1951, 1.5626, 0.2277]], "atoms_A": [["Ru", 7.104, 7.653, -0.095], ["Ru", 6.452, 6.411, 2.144]]}, "atoms_between_A": [["Ru", 4.681, 6.59, 0.105], ["Ru", 4.902, 9.229, 0.149], ["Ru", 2.498, 8.154, 0.325], ["Ru", 2.722, 10.798, 0.386], ["Ru", 8.652, 9.708, 0.542], ["Ru", 8.856, 12.342, 0.572], ["Ru", 6.449, 11.281, 0.784], ["Ru", 6.651, 13.903, 0.83], ["Ru", 0.972, 1.232, 1.042], ["Ru", 4.24, 12.847, 1.047], ["Ru", 6.912, 0.148, 1.216], ["Ru", 7.129, 2.787, 1.26], ["Ru", 4.9, 4.343, 1.459], ["Ru", 4.727, 1.708, 1.465], ["Ru", 2.488, 3.287, 1.694], ["Ru", 2.72, 5.931, 1.748], ["Ru", 8.645, 4.856, 1.928], ["Ru", 8.853, 7.508, 1.958], ["Ru", 6.439, 6.407, 2.09], ["Ru", 6.674, 9.028, 2.146], ["Ru", 4.268, 7.976, 2.383], ["Ru", 4.478, 10.62, 2.45], ["Ru", 10.39, 9.555, 2.643], ["Ru", 10.613, 12.197, 2.703], ["Ru", 8.22, 11.056, 2.781], ["Ru", 8.445, 13.719, 2.845], ["Ru", 6.016, 12.667, 3.079], ["Ru", 2.717, 1.058, 3.101], ["Ru", 0.332, -0.007, 3.368], ["Ru", 8.89, 2.614, 3.383], ["Ru", 6.634, 4.198, 3.441], ["Ru", 6.483, 1.521, 3.523], ["Ru", 4.25, 3.1, 3.685], ["Ru", 4.501, 5.707, 3.734], ["Ru", 2.106, 4.676, 3.992], ["Ru", 2.268, 7.334, 4.007], ["Ru", 8.156, 6.258, 4.136], ["Ru", 8.413, 8.885, 4.294], ["Ru", 6.029, 7.738, 4.342], ["Ru", 6.237, 10.38, 4.356], ["Ru", 3.789, 9.397, 4.665], ["Ru", 4.045, 12.03, 4.761], ["Ru", 7.841, 12.388, 4.937], ["Ru", 9.976, 10.993, 4.997], ["Ru", 4.469, 0.84, 5.065], ["Ru", 10.216, 13.601, 5.159], ["Ru", 5.577, 14.053, 5.367], ["Ru", 2.288, 2.393, 5.389], ["Ru", 8.348, 4.075, 5.455], ["Ru", 6.066, 2.937, 5.592], ["Ru", 4.011, 7.103, 5.895], ["Ru", 3.866, 4.387, 5.955], ["Ru", 6.216, 5.502, 6.096], ["Ru", 8.285, 1.383, 6.108], ["Ru", 9.678, 6.341, 6.219], ["Ru", 10.166, 8.909, 6.431], ["Ru", 5.681, 9.033, 6.489], ["Ru", 5.963, 11.708, 6.561], ["Ru", 7.805, 8.038, 6.879], ["Ru", 3.518, 10.834, 7.018], ["Ru", 7.966, 13.45, 7.083], ["Ru", 1.59, 4.067, 7.287], ["Ru", 4.088, 13.366, 7.35], ["Ru", 5.094, 1.704, 7.434], ["Ru", 8.262, 10.805, 7.532], ["Ru", 7.243, 3.379, 7.806], ["Ru", 2.584, 0.919, 7.83], ["Ru", 3.329, 5.826, 7.916], ["Ru", 3.849, 8.448, 8.134], ["Ru", 10.13, 12.566, 8.143], ["Ru", 7.899, 5.842, 8.184], ["Ru", 3.534, 3.296, 8.556], ["Ru", 7.348, 0.894, 8.62], ["Ru", 5.826, 10.184, 8.636], ["Ru", 9.761, 7.562, 8.663], ["Ru", 5.53, 5.044, 8.875], ["Ru", 6.434, 12.688, 8.944], ["Ru", 10.393, 10.097, 9.055], ["Ru", 1.037, 2.569, 9.244], ["Ru", 6.081, 7.611, 9.281], ["Ru", 4.971, 0.097, 9.467], ["Ru", 4.033, 11.798, 9.576], ["Ru", 1.668, 5.131, 9.702], ["Ru", 8.032, 9.287, 9.768], ["Ru", 5.673, 2.608, 9.882], ["Ru", 1.236, 0.095, 9.985], ["Ru", 3.684, 6.822, 10.179], ["Ru", 8.634, 11.805, 10.193], ["Ru", 7.624, 4.275, 10.336], ["Ru", 4.292, 9.333, 10.549], ["Ru", 3.237, 1.748, 10.577], ["Ru", 8.246, 6.818, 10.696], ["Ru", 10.617, 13.493, 10.7], ["Ru", 3.895, 4.282, 10.961], ["Ru", 6.258, 11.03, 11.021], ["Ru", 7.815, 1.777, 11.183], ["Ru", 10.218, 8.496, 11.205], ["Ru", 5.858, 5.995, 11.409], ["Ru", 6.914, 13.539, 11.434], ["Ru", 10.849, 11.026, 11.599], ["Ru", 1.474, 3.475, 11.686], ["Ru", 6.485, 8.509, 11.816], ["Ru", 5.418, 0.978, 11.941], ["Ru", 4.493, 12.712, 12.115], ["Ru", 2.123, 6.019, 12.133], ["Ru", 8.444, 10.201, 12.307], ["Ru", 6.074, 3.517, 12.344], ["Ru", 1.675, 0.982, 12.549], ["Ru", 4.092, 7.717, 12.625], ["Ru", 9.107, 12.724, 12.747], ["Ru", 8.042, 5.203, 12.826], ["Ru", 4.727, 10.245, 13.019], ["Ru", 3.661, 2.689, 13.048], ["Ru", 8.685, 7.733, 13.221], ["Ru", 7.607, 0.181, 13.262], ["Ru", 4.319, 5.22, 13.464], ["Ru", 6.7, 11.925, 13.508], ["Ru", 8.264, 2.712, 13.688], ["Ru", 2.321, 9.42, 13.714], ["Ru", 3.886, 0.213, 13.934], ["Ru", 6.286, 6.913, 13.937], ["Ru", 2.971, 11.94, 14.13], ["Ru", 1.908, 4.407, 14.192], ["Ru", 6.928, 9.44, 14.35], ["Ru", 5.859, 1.906, 14.423], ["Ru", 2.55, 6.943, 14.607], ["Ru", 4.947, 13.629, 14.634], ["Ru", 6.509, 4.434, 14.837], ["Ru", 8.897, 11.131, 14.846], ["Ru", 2.134, 1.923, 15.056], ["Ru", 4.521, 8.629, 15.092], ["Ru", 9.548, 13.656, 15.274], ["Ru", 8.473, 6.12, 15.318], ["Ru", 5.174, 11.156, 15.514], ["Ru", 4.105, 3.614, 15.557]], "upper_crystal": {"fills_the_heights_above_A": 15.641, "vectors_A": [[-8.3278, 0.0, 0.0], [-3.4715, -14.2352, 0.0], [-4.3766, -2.5046, 0.2277]], "atoms_A": [["Ru", 10.655, 9.418, 13.724], ["Ru", 9.125, 8.647, 15.736]]}}, "run_times": ["r²SCAN relaxation of the bulk, in our DFT code (2 atoms): 11 s on 16 vCPUs (AMD EPYC).", "search for the boundary's low forms, on the learned potentials NEP89, PET-MAD-XS and PET-MAD, 3 runs: 1,900 to 2,305 s each on 32 vCPUs (AMD EPYC, Intel Xeon).", "r²SCAN relaxation of a form of the boundary, in our DFT code, 5 runs (256 to 272 atoms): 17 to 33 s each on one H200.", "r²SCAN single points of the grains' perfect crystals, in our DFT code, 2 runs (2 atoms): 9 to 20 s each on one H200.", "r²SCAN single point of the bicrystal, in our DFT code, 2 runs (256 to 270 atoms): 120 to 137 s each on one H200.", "PBEsol relaxation of the bulk, in our DFT code (2 atoms): 8 s on 16 vCPUs (AMD EPYC).", "PBEsol single point of the bicrystal, in our DFT code (270 atoms): 75 s on one H200.", "PBEsol single points of the grains' perfect crystals, in our DFT code (2 atoms): 14 s on one H200.", "RPBE relaxation of the bulk, in our DFT code (2 atoms): 9 s on 16 vCPUs (AMD EPYC).", "RPBE single point of the bicrystal, in our DFT code (270 atoms): 81 s on one H200.", "RPBE single points of the grains' perfect crystals, in our DFT code (2 atoms): 14 s on one H200.", "r²SCAN transmission in our DFT code, 2 runs (393 to 399 atoms): 374 to 378 s each on one H200.", "PBEsol transmission in our DFT code (399 atoms): 333 s on one H200.", "LAK transmission in our DFT code (399 atoms): 496 s on one H200."]}